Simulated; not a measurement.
{"formula": "NaPt3O4", "space_group": "Pm-3n", "property": "Seebeck coefficient against doping and temperature", "of": {"carriers": "holes"}, "method": {"name": "Boltzmann equation at a constant relaxation time, on r²SCAN's bands with spin–orbit coupling", "program": "The DFT code and BoltzTraP2 26.3.1", "known_error": "In our tests on six undoped semimetals at 300 K, it had the wrong sign in four, and missed the measured coefficients by 9 to 177 μV/K. In later tests with the DFT code on ScAs and WSi₂, whose bands overlap by over 1 eV, it had the right signs, and missed their small coefficients by up to 7 μV/K. Our only test on a doped crystal whose bands overlap by over 0.1 eV in r²SCAN was Cu₃SbSe₄, which is really a semiconductor, and there it missed measured coefficients by up to 340 μV/K."}, "notes": ["Each mass is that of one parabolic band with as many holes and the same conductivity or Seebeck coefficient. Those are of the holes alone, and count the undoped crystal's own among them. The Seebeck mass is null where no such band was found.", "While one sign of carrier conducts, the coefficient depends on how the relaxation time changes with energy, and not on its length. The second set of values has scattering in proportion to the density of states, which in doped crystals missed measurements by more, nearly always falling short, and sometimes had the wrong sign. Among undoped semimetals it had the measured sign in CoSi, NbP, NbAs, TaAs and ScAs, but on r²SCAN's bands not in Fe₂VAl.", "Doping only moves the Fermi level in the static crystal's bands, which is crude at 10²¹ per cm³. Phonon drag and polarons are left out, and whether the crystal can be so doped or so heated isn't calculated."], "caution": "Some of these results are doubtful; see the notes after them.", "values": {"net_doping_per_cm3": [1e+18, 1e+19, 1e+20, 1e+21], "seebeck_coefficient_microvolt_per_K": {"300 K": [4, 4, 3, 1], "600 K": [8, 8, 8, 3], "900 K": [11, 11, 10, 3]}, "seebeck_coefficient_with_scattering_by_density_of_states_microvolt_per_K": {"300 K": [12, 12, 11, 6], "600 K": [23, 23, 22, 9], "900 K": [26, 26, 25, 8]}, "conductivity_over_relaxation_time_1e18_per_ohm_m_s": {"300 K": [330, 330, 330, 340], "600 K": [320, 320, 320, 330], "900 K": [320, 320, 320, 330]}, "undoped_seebeck_coefficient_microvolt_per_K": {"300 K": 4, "600 K": 8, "900 K": 11}, "undoped_seebeck_coefficient_with_scattering_by_density_of_states_microvolt_per_K": {"300 K": 12, "600 K": 23, "900 K": 26}, "undoped_conductivity_over_relaxation_time_1e18_per_ohm_m_s": {"300 K": 330, "600 K": 320, "900 K": 320}, "undoped_carriers_of_each_sign_per_cm3": {"300 K": 3.2e+21, "600 K": 3.2e+21, "900 K": 3.3e+21}, "fermi_level_below_the_valence_band_top_eV": {"300 K": [0.73, 0.73, 0.74, 0.83], "600 K": [0.74, 0.74, 0.74, 0.83], "900 K": [0.74, 0.74, 0.75, 0.83]}, "conductivity_mass_in_electron_masses": {"300 K": [0.46, 0.46, 0.47, 0.51], "600 K": [0.47, 0.47, 0.48, 0.51], "900 K": [0.49, 0.49, 0.49, 0.53]}, "seebeck_mass_in_electron_masses": {"300 K": [0.44, 0.43, 0.35, null], "600 K": [0.47, 0.47, 0.46, 0.32], "900 K": [0.44, 0.43, 0.42, 0.27]}, "highest_power_factor_over_relaxation_time_1e10_W_per_m_K2_s": {"300 K": 0.6, "600 K": 2.0, "900 K": 3.6}, "doping_at_that_power_factor_per_cm3": {"300 K": 5e+20, "600 K": 1e+17, "900 K": 1e+17}, "seebeck_coefficient_at_that_power_factor_microvolt_per_K": {"300 K": 4, "600 K": 8, "900 K": 11}, "overlap_of_these_bands_eV": 1.84}, "structure": {"cell": {"a": 5.701}, "sites": [["Na", "2a", 0, 0, 0], ["Pt", "6c", 0.25, 0, 0.5], ["O", "8e", 0.25, 0.25, 0.25]], "relaxed_in": "r²SCAN", "starting_structure": "a measured one from the Crystallography Open Database"}, "ground_state": {"method": "r²SCAN", "program": "dft", "energy_above_hull_meV_per_atom": 0, "magnetic_order": "none"}, "notes_on_the_results": {"notes": ["The undoped crystal's own electrons and holes change the coefficient by 10 μV/K or more up to 10²¹ per cm³ at 300 K, up to 10²¹ at 600 K and up to 10²¹ at 900 K, and the second set's often at heavier doping and lower temperature too. Those values hang on the overlap, and on giving electrons and holes the same relaxation time. r²SCAN can close a real gap.", "The bands have an overlap of 1.84 eV, against an overlap of 2.10 eV without spin–orbit coupling. A narrow gap or an overlap can change much with the method, and these results with it.", "Within 0.3 eV of their top, the valence bands have maxima at Γ (one valley), at X (3 valleys, 0.07 eV lower) and at a point near k = (0.28, 0, 0) (6 valleys, 0.08 eV lower). Here k is in the reciprocal axes of the conventional cell. Valleys with a barrier of under 15 meV between them count as one.", "BoltzTraP2 interpolated the bands from 587 k-points that symmetry leaves distinct, and misses further points in and around the overlap by about 3 meV.", "If the real crystal has a gap, even HSE06 may leave it too narrow or closed, since the structure was relaxed without one, which can move the bonds that set it.", "The undoped values hang on the overlap, and the coefficient above all on the assumption that electrons and holes have the same relaxation time.", "The highest power factor is sought among the dopings of 10¹⁷ to 10²¹ per cm³ that give the coefficient the carriers' own sign, and leave the Fermi level within 0.5 eV of the overlap. At 600 and 900 K it is still rising at one of those limits. At 300, 600 and 900 K its coefficient is under 100 μV/K in size, so the carriers' own conduction of heat would leave a poor thermoelectric."]}, "run_times": {"this_property": ["r²SCAN+SOC single point with band energies, 6 runs (16 atoms, 250 k-points): from 12 s (bands at 19 k-points) to 42 s (bands at 129 k-points) on 16 vCPUs (AMD EPYC), summing to 2.7 min.", "BoltzTraP2, band interpolation and Boltzmann transport (16 atoms, 17 bands, 587 irreducible k-points): 18 s on 4 vCPUs (AMD EPYC).", "BoltzTraP2, band interpolation and search for valleys (16 atoms, 17 bands, 587 irreducible k-points): 13 s on 4 vCPUs (AMD EPYC).", "Together these used 46 vCPU-minutes."]}}